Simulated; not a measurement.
{"formula": "ZnVO3", "space_group": "P-1", "property": "orbital make-up of the electronic states", "method": {"name": "r²SCAN+U (U = 1 eV on V), with Löwdin's projections of the states", "program": "our DFT code", "known_error": "In our tests on eleven compounds of Cr to Ni, VASP's U, which acts on other orbitals than our DFT code's, gave the d states 1 to 9 points more of the valence edge, in one made the lowest empty state another band's, and moved the d states' centre up by up to 0.4 eV and the anion's p down by up to 0.6 in the five where those were compared, while another choice of orbitals often changes a share by 10 to 60% of itself."}, "notes": ["Our DFT code projects the states on free atoms' orbitals, made orthogonal by Löwdin's method, and our own script averages over energy, so counts and shares are approximate.", "A shell's centre is the mean energy of the middle 80% of its filled states, over all its element's atoms, and its marks are the means around their 10% and 90% points. Its count includes its share of the bonds, so a formally empty shell has one too.", "What a shell has below the lowest energy that is counted, as in the 2s bands of N, O and F, is left out, so its count can be short.", "In our tests against measurement (in arXiv:1505.05245 and arXiv:2007.11150), r²SCAN put the d states of Zn and Cd 1.6 to 3.2 eV too high.", "Energies are from the valence-band top, and states are counted down to −12 eV, or −17 for Zn 3d. A shell may have gaps between its marks, so its centre is a mean and needn't be a level. Weight in a distant band can pull a mark far out, and the centre too.", "The U lowers the filled states of the shell that it acts on and raises the empty ones, so these figures depend on its size.", "The shares of the highest filled and the lowest empty state are means over any states that are degenerate with them. Those within 0.3 eV can differ, since a flatter band nearby can outweigh that state.", "The rest of the states lies in shells that aren't named, such as most elements' outer s, or in no orbital, as between the atoms. Most metals' empty p shells aren't projected on, so their neighbours' counts and shares take in part of that weight.", "The remaining notes are on the crystal's structure and ground state.", "r²SCAN+U can choose the wrong magnetic order, or give one to a crystal that really has none.", "A U can give moments to a compound with one d electron that really has none, as it does the metal SrVO₃, and VO₂, whose ions really pair.", "With a U, an order of the d orbitals can distort a crystal far more than it really does."], "caution": "The crystal's structure or ground state is in some doubt; see the notes after the results.", "structure": {"cell": {"a": 4.925, "b": 5.081, "c": 5.422, "alpha": 96.04, "beta": 113.23, "gamma": 117.38}, "sites": [["Zn", "2i", 0.2326, 0.1368, 0.3906], ["V", "2i", 0.3058, 0.6642, 0.9563], ["O", "2i", 0.1335, 0.4384, 0.2168], ["O", "2i", 0.242, 0.2747, 0.754], ["O", "2i", 0.4864, 0.0783, 0.2212]], "relaxed_in": "r²SCAN+U (U = 1 eV on V)", "starting_structure": "a calculated one from the Open Quantum Materials Database"}, "values": {"filled_shells": {"Zn 3d": {"electrons_per_atom": 9.9, "centre_eV": -5.76, "lower_mark_eV": -6.7, "upper_mark_eV": -3.5}, "V 3d": {"electrons_per_atom": 2.9, "centre_eV": -3.51, "lower_mark_eV": -6.5, "upper_mark_eV": -0.2}, "O 2p": {"electrons_per_atom": 5.0, "centre_eV": -4.01, "lower_mark_eV": -6.6, "upper_mark_eV": -2.0}}, "shares_within_0.3_eV_of_the_valence_band_top_percent": {"V 3d": 72, "O 2p": 24, "Zn 3d": 1, "the rest": 3}, "shares_within_0.3_eV_of_the_conduction_band_bottom_percent": {"V 3d": 76, "O 2p": 17, "the rest": 7}, "shares_of_the_highest_filled_state_percent": {"V 3d": 76, "O 2p": 21, "Zn 3d": 1, "the rest": 2}, "shares_of_the_lowest_empty_state_percent": {"V 3d": 74, "O 2p": 16, "the rest": 10}, "other_spins_edge_below_the_valence_band_top_eV": 1.44, "other_spins_edge_above_the_conduction_band_bottom_eV": 0.71, "top_and_bottom_have_opposite_spins": false}, "ground_state": {"method": "r²SCAN+U", "program": "our DFT code", "energy_above_hull_meV_per_atom": 16, "magnetic_order": "ferromagnetic", "kind_of_order_is_decided_in_this_method": false}, "notes_on_the_results": {"notes": ["The remaining notes are on the crystal's structure and ground state.", "The crystal's relaxation began in space group R-3 with 10 atoms in the primitive cell, and didn't keep that symmetry.", "Another structure of this formula, one built by analogy with a form of MgVO₃, in space group Cmcm, lies 11 meV per atom below the crystal.", "The magnetic order is undecided, since the lowest states are too close to rank with confidence.", "The electrons with a U may settle in several states, and this is the lowest that a search found in this cell."]}, "run_times": {"this_property": ["Our DFT code, r²SCAN+U single point with density of states (10 atoms, 252 k-points, 2,340-point k-mesh for the density of states, spin-polarised): 71 s on 16 vCPUs (AMD EPYC)."]}}